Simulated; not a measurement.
{"formula": "PtSnSe4", "space_group": "C2/m", "property": "phonon spectrum", "method": {"name": "harmonic phonons by finite displacements in r²SCAN+rVV10", "program": "The DFT code for the forces and phonopy 4.13 for the interpolation, with our own scripts for the force constants and sums", "known_error": "In our tests of r²SCAN on insulators without moments, the highest optical frequency at Γ, without any longitudinal shift, was typically 1.3% from the measured one (91 crystals) and the entropy at 298 K 1.2% (62), with nine in ten within about 6 and 4%, but one soft polar mode was 30% too low."}, "notes": ["The force constants are from frozen waves at 6 distinct wavevectors, on a superlattice that is at least 7 Å across.", "The LO–TO splitting is from Born charges and ε∞ found by perturbation theory with r²SCAN.", "The optical frequencies at Γ are without the shift of the longitudinal modes.", "The sums over the modes are given whether or not the crystal survives to each temperature, and leave out anharmonicity and thermal expansion.", "An instability between the calculated wavevectors could be missed, as could a weak one to a uniform strain.", "The Debye temperature is that of a Debye spectrum with the same mean frequency, and can lie far from the usual one, which rests on the sound waves.", "The dispersion's lines are in the reciprocal axes of the conventional cell, and run from Γ up to the wave that doubles the primitive cell. A point with * is interpolated, which is least sure for the lowest branches, and can make a real mode imaginary. At ζ = 0 the longitudinal modes have their shift for that direction. On a superlattice under 10 Å across, a low mode with * can be off by half or more, as one was in our test of HfVGe.", "Wavevectors q are in the reciprocal axes of the conventional cell.", "The values leave out spin–orbit coupling."], "caution": "Some of these results are doubtful; see the notes after them.", "structure": {"cell": {"a": 11.817, "b": 3.775, "c": 6.51, "beta": 100.85}, "sites": [["Pt", "2a", 0, 0, 0], ["Sn", "2d", 0, 0.5, 0.5], ["Se", "4i", 0.129, 0, 0.3553], ["Se", "4i", 0.3808, 0, 0.1054]], "relaxed_in": "r²SCAN+rVV10", "starting_structure": "a calculated one from the Open Quantum Materials Database"}, "values": {"has_imaginary_modes": false, "highest_frequency_cm-1": 235, "optical_frequencies_at_gamma_cm-1": [86, 87, 129, 134, 154, 167, 169, 178, 188, 191, 203, 205, 208, 221, 234], "highest_longitudinal_frequency_at_gamma_cm-1": 235, "frequencies_at_zone_boundary_cm-1": {"q = (1, 0, 0)": [24, 24, 42, 85, 89, 126, 140, 151, 168, 168, 176, 189, 195, 205, 205, 209, 222, 234], "q = (1, 0, 1/2)": [43, 52, 62, 62, 91, 108, 142, 159, 170, 175, 178, 193, 196, 203, 206, 209, 221, 231], "q = (0, 0, 1/2)": [43, 52, 59, 60, 93, 113, 141, 159, 171, 177, 178, 194, 200, 201, 203, 204, 220, 233], "q = (1/2, 1/2, 0)": [58, 83, 106, 113, 125, 137, 161, 165, 171, 173, 181, 187, 194, 197, 200, 210, 214, 215], "q = (1/2, 1/2, 1/2)": [67, 84, 86, 97, 139, 144, 144, 151, 166, 171, 186, 188, 191, 197, 202, 207, 220, 225]}, "dispersion_cm-1": {"(ζ, 0, 0)": {"ζ = 0": [0, 0, 0, 86, 89, 129, 135, 154, 167, 169, 178, 188, 192, 203, 206, 208, 222, 234], "ζ = 1/4*": [9, 9, 16, 86, 88, 129, 135, 154, 167, 169, 177, 188, 193, 204, 205, 207, 222, 234], "ζ = 1/2*": [17, 17, 29, 87, 87, 128, 137, 153, 167, 169, 176, 189, 194, 205, 206, 206, 222, 234], "ζ = 3/4*": [22, 23, 38, 85, 89, 127, 139, 152, 167, 169, 176, 189, 195, 205, 205, 208, 222, 234], "ζ = 1": [24, 24, 42, 85, 89, 126, 140, 151, 168, 168, 176, 189, 195, 205, 205, 209, 222, 234]}, "(0, ζ, 0)": {"ζ = 0": [0, 0, 0, 87, 93, 129, 134, 154, 169, 175, 178, 188, 191, 205, 208, 215, 221, 234], "ζ = 1/4*": [37, 54, 83, 95, 124, 134, 150, 155, 168, 172, 179, 189, 199, 200, 200, 213, 216, 223], "ζ = 1/2*": [58, 83, 105, 115, 125, 138, 160, 166, 170, 174, 181, 187, 194, 197, 200, 210, 214, 215], "ζ = 3/4*": [46, 64, 83, 94, 122, 136, 148, 157, 171, 172, 177, 187, 197, 200, 202, 211, 215, 223], "ζ = 1": [24, 24, 42, 85, 89, 126, 140, 151, 168, 168, 176, 189, 195, 205, 205, 209, 222, 234]}, "(0, 0, ζ)": {"ζ = 0": [0, 0, 0, 86, 87, 129, 149, 154, 167, 169, 178, 188, 195, 203, 205, 208, 232, 234], "ζ = 1/8*": [11, 17, 28, 83, 84, 131, 145, 159, 166, 170, 178, 188, 196, 203, 205, 207, 232, 232], "ζ = 1/4*": [22, 33, 54, 74, 78, 135, 136, 163, 166, 171, 178, 190, 197, 202, 203, 207, 228, 233], "ζ = 3/8*": [34, 47, 61, 70, 78, 124, 140, 160, 171, 174, 178, 193, 200, 201, 201, 206, 223, 233], "ζ = 1/2": [43, 52, 59, 60, 93, 113, 141, 159, 171, 177, 178, 194, 200, 201, 203, 204, 220, 233]}}, "density_of_states": {"bin_width_cm-1": 20, "percent_of_modes": [0, 2, 5, 6, 8, 5, 8, 7, 17, 18, 17, 7]}, "mean_frequency_cm-1": 155, "mean_frequency_by_element_cm-1": {"Pt": 146, "Sn": 138, "Se": 162}, "debye_temperature_of_the_mean_frequency_K": 297, "widest_gap_cm-1": 0, "zero_point_energy_meV_per_atom": 28.8, "vibrational_free_energy_meV_per_atom": {"50 K": 28, "100 K": 24, "200 K": 4, "298 K": -28, "600 K": -167, "1000 K": -412}, "vibrational_entropy_J_per_K_mol_atoms": {"50 K": 3.9, "100 K": 12.2, "200 K": 26.0, "298 K": 35.2, "600 K": 52.1, "1000 K": 64.8}, "isochoric_heat_capacity_J_per_K_mol_atoms": {"50 K": 7.4, "100 K": 16.5, "200 K": 22.3, "298 K": 23.7, "600 K": 24.6, "1000 K": 24.8}, "isochoric_specific_heat_at_298_K_J_per_g_K": 0.226, "mean_on_site_force_constant_N_per_m": {"Pt": 293, "Sn": 159, "Se": 132}, "rms_displacement_along_one_axis_at_298_K_Å": {"Pt": 0.074, "Sn": 0.095, "Se": 0.09}, "rms_displacement_along_one_axis_at_0_K_Å": {"Pt": 0.029, "Sn": 0.037, "Se": 0.04}, "rms_displacement_by_axis_at_298_K_Å": {"Pt": {"a": 0.087, "b": 0.065, "c": 0.068}, "Sn": {"a": 0.121, "b": 0.079, "c": 0.078}, "Se": {"a": 0.096, "b": 0.086, "c": 0.087}}}, "ground_state": {"method": "r²SCAN+rVV10", "program": "dft", "energy_above_hull_meV_per_atom": 7, "magnetic_order": "none"}, "notes_on_the_results": {"notes": ["The zone's boundary is listed only where a wave doubles the cell. The softest mode there has 49% of its kinetic energy on Se, 30% on Pt and 21% on Sn, and moves the atoms mostly along b.", "The spectrum has no gap wider than 6 cm⁻¹.", "The displacements are rough, since they rest on long waves that slide layers, chains or molecules past one another.", "The remaining notes are on the crystal's structure and ground state.", "The crystal's relaxation began in space group P-1 with 6 atoms in the primitive cell, and ended within 0.03 Å of the higher symmetry of space group C2/m.", "The crystal lies 7 meV per atom above another structure of this formula, one from our own calculations in space group P-1.", "At its size, the gap in r²SCAN+rVV10 is typically 20 to 40% too narrow, by our tests, and can be under half the real one."]}, "run_times": {"this_property": ["r²SCAN+rVV10 single point, 59 runs: from 8 s (6 atoms, 480 k-points) to 52 s (12 atoms, 240 k-points) on 16 vCPUs, summing to 25 min.", "r²SCAN DFPT permittivity and Born charges with their ground state (6 atoms, 160 k-points, 360-point k-mesh for the density and further k-points of its own for the field's response): 50 s on 16 vCPUs (AMD EPYC).", "phonopy, phonon spectrum and thermal properties from given force constants (6 atoms): 2 s on 4 vCPUs (Intel Xeon).", "phonopy, phonon density of states from given force constants (6 atoms): 2 s on 4 vCPUs (Intel Xeon).", "phonopy, phonon dispersion from given force constants (6 atoms): 2 s on 4 vCPUs (Intel Xeon).", "Together these used 7.0 vCPU-hours."]}}